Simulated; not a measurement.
{"formula": "IrSbS", "space_group": "Pca2_1", "property": "surface energy and band edges", "of": {"face": "(0 1 0)", "termination": "S, with Ir at 0.66 Å beneath it as cut"}, "method": {"name": "r²SCAN on a slab, with HSE06 for the band edges that are marked so", "program": "dft", "known_error": "In our tests on ten faces, ionisation energies were on average 0.4 eV off in HSE06 and 0.8 in r²SCAN, and up to 1.1 and 1.7 too low (MgO), and seven faces' affinities 0.3 and 0.4 eV off on average, and up to 0.9 and 1.2; the surface energy is untested."}, "notes": ["The band edges are the crystal's own, and leave out the face's states in the gap.", "The cut breaks 10.8 Ir–S (2.44 Å) bonds per nm², for the two new faces together.", "The slab is bare and stoichiometric. A learned potential (PET-OMat) chose its cut and starting positions, from which r²SCAN relaxed it, with its middle held. A reconstruction may have been missed.", "The values leave out spin–orbit coupling.", "The remaining notes are on the crystal's structure and ground state.", "The gap in r²SCAN is typically 20 to 30% too narrow, by our tests."], "values": {"surface_energy_J_per_m2": 0.88, "ionisation_energy_eV": 5.87, "electron_affinity_eV": 4.58, "ionisation_energy_hse06_eV": 6.14, "electron_affinity_hse06_eV": 4.32, "gap_at_face_eV": 0.94, "filled_surface_states_above_valence_top_eV": 0.36, "tensile_surface_stress_averaged_over_directions_N_per_m": -0.3, "outer_atoms_move_out_from_slab_middle_A": {"S": -0.09}}, "structure": {"cell": {"a": 6.079, "b": 6.066, "c": 6.079}, "sites": [["Ir", "4a", 0.0093, 0.2347, 0], ["Sb", "4a", 0.1194, 0.6344, 0.1166], ["S", "4a", 0.118, 0.1266, 0.3795]], "relaxed_in": "r²SCAN", "starting_structure": "a calculated one from the Materials Project", "slab": {"atoms": 36, "thickness_A": 18.2, "surface_cell": {"a": 6.08, "b": 6.08, "gamma": 90.0}}}, "ground_state": {"method": "r²SCAN", "program": "dft", "energy_above_hull_meV_per_atom": 0, "magnetic_order": "none"}, "notes_on_the_results": {"notes": ["The band edges in HSE06 rest on its gap for the crystal, of 1.82 eV. In our tests on eight semiconductors of Ru or Ir, HSE06's gaps were 0.3 eV wider than measured on average, and r²SCAN's were the nearer in six."]}, "run_times": {"this_property": ["The learned potential PET-OMat, first guess at the structure, which DFT may not use (12 atoms): 9 s on 4 vCPUs (AMD EPYC).", "The learned potential PET-OMat, screening and relaxations of candidate slabs, 3 runs (at most 128 atoms): from 40 s (1 face) to 4.8 min (12 faces) on 16 vCPUs (AMD EPYC), summing to 6.4 min.", "r²SCAN relaxation in a fixed cell, 7 runs (cell with vacuum): from 14 s (24 atoms, 9 k-points, 5 steps) to 67 s (36 atoms, 36 k-points, 6 steps) on 16 vCPUs (AMD EPYC), summing to 3.6 min.", "r²SCAN single point, 7 runs: from 9 s (24 atoms, 9 k-points, cell with vacuum) to 28 s (24 atoms, 16 k-points, cell with vacuum) on 4 vCPUs (AMD EPYC), summing to 2.1 min.", "r²SCAN single point, 8 runs: from 17 s (36 atoms, 25 k-points, cell with vacuum) to 59 s (36 atoms, 81 k-points, cell with vacuum) on 16 vCPUs (AMD EPYC), summing to 4.2 min.", "r²SCAN single point with band energies, 3 runs (36 atoms, cell with vacuum): from 44 s (25 k-points, bands at 16 k-points) to 74 s (81 k-points, bands at 16 k-points) on 16 vCPUs (AMD EPYC), summing to 2.9 min.", "r²SCAN single point with band energies, 2 runs (12 atoms, bands at 1 k-point): 10 s (36 k-points) and 16 s (5×5×5 k-mesh) on 4 vCPUs (AMD EPYC).", "HSE06 single point with band energies (12 atoms, 5×5×5 k-mesh, bands at 6 k-points): 84 s on 16 vCPUs (AMD EPYC).", "HSE06 single point, 3 runs (24 atoms, cell with vacuum): from 47 s (9 k-points) to 87 s (16 k-points) on 16 vCPUs (AMD EPYC), summing to 3.0 min.", "Together these used 5.9 vCPU-hours.", "These runs were for 3 cuts of its faces together."]}}